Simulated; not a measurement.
{"material": "amorphous Sc₀.₉Al₀.₁O₁.₅ on Ge", "family": "amorphous insulators on silicon, germanium and other cubic channels", "design": {"channel": "Ge", "host": "Sc", "guest": "Al", "share": 0.1, "nitrogen": 0}, "what": "one cell of amorphous Sc₀.₉Al₀.₁O₁.₅", "formula": "Al4Sc38O63", "method": "Quenched from the melt with the learned potential PET-MAD, which also gave the vibrations, and relaxed with its cell in r²SCAN (our DFT code). The gap with vibrations is from one snapshot, so its difference from the gap at rest is noisy. A gap is at Γ. It passes over one filled level for every 20 anions, and up to as many empty ones that are spread over fewer than ten atoms. Our DFT code is version 0.2.0, and VASP is version 6.6.1, in our patched build r10. PET-MAD gives forces in two ways, as the gradient of its energy and by a quicker direct prediction, which needn't agree with it. This cell was quenched with the gradient, and the glasses in the method's own check against measurements with the direct forces. The optical permittivity is from r²SCAN in VASP.", "check_against_measurements": {"summary": "This method failed its check, against internal photoemission from one group on 12 channels and photoemission from seven groups on silicon. Between channels, a change in the insulator's conduction edge over the channel's valence edge was 0.68 eV off (root mean square), where 0.5 was allowed and predicting no change gives 0.70. A change of insulator was 0.69 eV off for electrons, against 0.64, and 0.87 for holes, against 0.92. Without silica, both were about twice as far off as predicting no change. Against internal photoemission, the conduction edges of insulators other than silica lay 0.5 eV too low on silicon, on average, and 0.5 eV too high on germanium. Barriers for holes were 0.7 eV too high on average, and Al₂O₃'s and HfO₂'s on silicon 0.9 to 2.3 eV too high. Nine of the alloy channels weren't compared, SiGe among them. The channel's gap, which the barrier for electrons subtracts, is unchecked, as are the density, the permittivity and the bonds.", "properties": {}}, "caveats": ["By our own rule, a cell is partly crystallised if its cations' strongest Bragg peak is over half a perfect crystal's. Glassy ones have 0.15 to 0.4 of it, and some lie between.", "The hybrid's gaps of these glasses can miss those of real films by about 2 eV either way. Silica's is 9.9 eV against a measured 8.9 (Afanas'ev and Stesmans, 2000)."], "quench_ps": 14.4, "partly_crystallised": false, "density_g_cm3": 3.619, "optical_permittivity_zz": 4.031, "gap_ev": {"r2scan": 4.31, "hse06": 5.533, "dielectric_dependent_pbe0": 6.282, "dielectric_dependent_pbe0_with_vibrations": 5.986}, "cations": {"Al": {"anions_around": 4.75, "median_bond_angstrom": 1.832}, "Sc": {"anions_around": 5.921, "median_bond_angstrom": 2.115}}, "largest_force_left_ev_angstrom": 0.02, "structure_from_learned_potential": {"lattice_angstrom": [[10.917, 0.0, 0.0], [0.0, 10.917, 0.0], [0.0, 0.0, 10.917]], "sites_fractional": [["O", 0.1356, 0.6641, 0.6714], ["Sc", 0.6297, 0.3448, 0.6218], ["Sc", 0.8876, 0.823, 0.4828], ["Sc", 0.1672, 0.5428, 0.8205], ["Sc", 0.0779, 0.7926, 0.2668], ["O", 0.4004, 0.8179, 0.8029], ["O", 0.9642, 0.4581, 0.4233], ["Sc", 0.8679, 0.3031, 0.4592], ["O", 0.1061, 0.9226, 0.8761], ["O", 0.0466, 0.704, 0.448], ["Sc", 0.4332, 0.4643, 0.1876], ["O", 0.5111, 0.6077, 0.2995], ["O", 0.627, 0.7365, 0.7352], ["Sc", 0.9504, 0.586, 0.015], ["O", 0.6074, 0.7939, 0.9671], ["O", 0.4894, 0.863, 0.2599], ["O", 0.2576, 0.3116, 0.8218], ["O", 0.3375, 0.037, 0.8709], ["O", 0.2225, 0.3058, 0.5006], ["Sc", 0.1074, 0.2656, 0.9516], ["O", 0.8353, 0.5099, 0.8705], ["O", 0.3447, 0.5604, 0.8439], ["Sc", 0.2491, 0.9477, 0.7337], ["O", 0.7479, 0.8541, 0.1835], ["O", 0.8796, 0.9932, 0.8418], ["O", 0.3149, 0.3663, 0.0711], ["O", 0.9782, 0.9181, 0.3501], ["Sc", 0.3974, 0.9507, 0.3893], ["O", 0.2774, 0.106, 0.3546], ["O", 0.7102, 0.2114, 0.5134], ["O", 0.6955, 0.138, 0.2215], ["Sc", 0.3041, 0.2001, 0.1754], ["Sc", 0.5681, 0.1683, 0.086], ["Sc", 0.648, 0.7959, 0.3319], ["O", 0.5945, 0.4977, 0.8246], ["O", 0.8142, 0.4165, 0.6295], ["O", 0.8153, 0.9409, 0.6264], ["O", 0.4936, 0.3509, 0.4704], ["Sc", 0.2091, 0.7565, 0.5214], ["O", 0.637, 0.0526, 0.9393], ["Sc", 0.4072, 0.4067, 0.9178], ["Sc", 0.9957, 0.5633, 0.5697], ["O", 0.0185, 0.636, 0.1891], ["O", 0.2674, 0.1272, 0.6652], ["O", 0.5942, 0.0032, 0.7162], ["O", 0.5084, 0.5283, 0.0359], ["Sc", 0.2179, 0.9595, 0.0251], ["Al", 0.5919, 0.1481, 0.8017], ["O", 0.3241, 0.8986, 0.569], ["Sc", 0.8135, 0.1386, 0.938], ["Sc", 0.1393, 0.2754, 0.6583], ["Sc", 0.8932, 0.3536, 0.787], ["O", 0.4814, 0.2821, 0.2181], ["O", 0.7928, 0.6886, 0.3915], ["Sc", 0.1148, 0.1973, 0.3832], ["Sc", 0.611, 0.2448, 0.35], ["O", 0.9231, 0.2773, 0.9752], ["Sc", 0.8462, 0.2803, 0.1699], ["O", 0.1627, 0.3057, 0.2486], ["O", 0.8905, 0.0443, 0.0737], ["Sc", 0.3754, 0.2062, 0.5149], ["Sc", 0.6876, 0.4724, 0.9859], ["O", 0.2831, 0.5666, 0.2179], ["O", 0.8839, 0.6891, 0.6563], ["O", 0.0725, 0.8855, 0.1066], ["Sc", 0.016, 0.7754, 0.7669], ["Sc", 0.7204, 0.8932, 0.7939], ["O", 0.0768, 0.9084, 0.637], ["O", 0.4163, 0.0608, 0.0993], ["Al", 0.3578, 0.1829, 0.7961], ["O", 0.0524, 0.4355, 0.7066], ["O", 0.7659, 0.6079, 0.0941], ["Sc", 0.4701, 0.9286, 0.9672], ["Sc", 0.4708, 0.7913, 0.6318], ["Sc", 0.7306, 0.5838, 0.7091], ["Al", 0.9652, 0.9251, 0.9848], ["Sc", 0.494, 0.6641, 0.876], ["Sc", 0.8422, 0.0073, 0.2535], ["O", 0.8663, 0.792, 0.9519], ["O", 0.5085, 0.0979, 0.4355], ["O", 0.0682, 0.6689, 0.9003], ["Sc", 0.9624, 0.0491, 0.677], ["Sc", 0.8656, 0.546, 0.2897], ["O", 0.4835, 0.2316, 0.9051], ["O", 0.7528, 0.3748, 0.3173], ["Sc", 0.4783, 0.5389, 0.4664], ["O", 0.6979, 0.3, 0.0417], ["O", 0.751, 0.94, 0.401], ["O", 0.5536, 0.8607, 0.4894], ["O", 0.2552, 0.8136, 0.3348], ["Al", 0.7412, 0.7646, 0.0549], ["O", 0.0239, 0.1974, 0.7875], ["O", 0.1003, 0.4542, 0.9809], ["O", 0.9362, 0.4341, 0.1562], ["O", 0.3451, 0.8192, 0.05], ["Sc", 0.137, 0.4657, 0.1679], ["O", 0.4869, 0.2226, 0.6845], ["O", 0.3688, 0.6581, 0.5468], ["Sc", 0.6553, 0.0185, 0.5338], ["Sc", 0.3731, 0.7335, 0.2126], ["O", 0.7314, 0.2331, 0.7805], ["O", 0.6127, 0.5296, 0.5788], ["O", 0.1743, 0.1358, 0.057], ["O", 0.0022, 0.1911, 0.5492], ["O", 0.9302, 0.1887, 0.3127]]}, "structure_after_r2scan": {"lattice_angstrom": [[10.855, -0.137, -0.046], [-0.137, 10.855, 0.173], [-0.046, 0.173, 11.002]], "sites_fractional": [["O", 0.1305, 0.6672, 0.6718], ["Sc", 0.6319, 0.3421, 0.6152], ["Sc", 0.8882, 0.8254, 0.484], ["Sc", 0.167, 0.5467, 0.8193], ["Sc", 0.0759, 0.7956, 0.2679], ["O", 0.4018, 0.8196, 0.802], ["O", 0.9649, 0.4592, 0.4238], ["Sc", 0.8717, 0.2992, 0.4534], ["O", 0.1057, 0.9286, 0.8734], ["O", 0.0409, 0.7066, 0.4485], ["Sc", 0.4364, 0.464, 0.188], ["O", 0.5144, 0.6104, 0.3029], ["O", 0.6233, 0.7355, 0.7358], ["Sc", 0.9534, 0.5905, 0.0156], ["O", 0.6148, 0.7982, 0.9645], ["O", 0.4899, 0.8639, 0.2631], ["O", 0.2584, 0.3136, 0.8188], ["O", 0.3428, 0.0363, 0.868], ["O", 0.2242, 0.3035, 0.4959], ["Sc", 0.1088, 0.2684, 0.949], ["O", 0.8355, 0.5129, 0.8717], ["O", 0.3461, 0.5627, 0.842], ["Sc", 0.2521, 0.9457, 0.7332], ["O", 0.7472, 0.8481, 0.1872], ["O", 0.8767, 0.9933, 0.8441], ["O", 0.3147, 0.3678, 0.0717], ["O", 0.98, 0.9235, 0.3479], ["Sc", 0.3982, 0.9476, 0.3899], ["O", 0.2782, 0.1037, 0.3566], ["O", 0.7125, 0.2107, 0.5123], ["O", 0.6944, 0.1364, 0.2208], ["Sc", 0.3021, 0.1989, 0.175], ["Sc", 0.5659, 0.1688, 0.0858], ["Sc", 0.6454, 0.7891, 0.3359], ["O", 0.5907, 0.5007, 0.8312], ["O", 0.8136, 0.4261, 0.6294], ["O", 0.8168, 0.9415, 0.6273], ["O", 0.4958, 0.3472, 0.4634], ["Sc", 0.2052, 0.7552, 0.5207], ["O", 0.6331, 0.0574, 0.9428], ["Sc", 0.4094, 0.4086, 0.9174], ["Sc", 0.9832, 0.563, 0.5709], ["O", 0.0206, 0.6382, 0.1899], ["O", 0.2633, 0.1288, 0.6668], ["O", 0.5996, 0.0079, 0.7185], ["O", 0.5096, 0.5327, 0.0377], ["Sc", 0.225, 0.9625, 0.0228], ["Al", 0.5911, 0.1507, 0.8026], ["O", 0.3235, 0.8969, 0.5692], ["Sc", 0.8137, 0.1359, 0.9394], ["Sc", 0.1391, 0.2802, 0.655], ["Sc", 0.8924, 0.3576, 0.7886], ["O", 0.4824, 0.2796, 0.2152], ["O", 0.794, 0.6845, 0.3951], ["Sc", 0.1145, 0.1892, 0.3839], ["Sc", 0.6115, 0.2423, 0.3477], ["O", 0.924, 0.2771, 0.9768], ["Sc", 0.8474, 0.2814, 0.1672], ["O", 0.1595, 0.298, 0.2449], ["O", 0.892, 0.0388, 0.0733], ["Sc", 0.3744, 0.2013, 0.5136], ["Sc", 0.6887, 0.4747, 0.9876], ["O", 0.287, 0.5602, 0.2245], ["O", 0.8789, 0.6924, 0.6576], ["O", 0.079, 0.8863, 0.1051], ["Sc", 0.0134, 0.7754, 0.766], ["Sc", 0.7194, 0.8917, 0.792], ["O", 0.0757, 0.9102, 0.6375], ["O", 0.4101, 0.0587, 0.0975], ["Al", 0.3569, 0.186, 0.7945], ["O", 0.0521, 0.4377, 0.7044], ["O", 0.7678, 0.6061, 0.0978], ["Sc", 0.4736, 0.9288, 0.9652], ["Sc", 0.465, 0.7817, 0.6317], ["Sc", 0.724, 0.5837, 0.7107], ["Al", 0.9698, 0.9255, 0.9846], ["Sc", 0.4953, 0.6672, 0.8803], ["Sc", 0.8394, 0.0061, 0.2527], ["O", 0.8731, 0.788, 0.9587], ["O", 0.5095, 0.0954, 0.4377], ["O", 0.0736, 0.6728, 0.9001], ["Sc", 0.9654, 0.0498, 0.6817], ["Sc", 0.8653, 0.5472, 0.2879], ["O", 0.4834, 0.2355, 0.9024], ["O", 0.7546, 0.3739, 0.3128], ["Sc", 0.4692, 0.534, 0.4657], ["O", 0.6986, 0.3012, 0.0415], ["O", 0.7504, 0.9367, 0.4025], ["O", 0.5524, 0.8558, 0.4931], ["O", 0.2542, 0.8122, 0.3339], ["Al", 0.7444, 0.7639, 0.0585], ["O", 0.0203, 0.2025, 0.7866], ["O", 0.1016, 0.4561, 0.9801], ["O", 0.9395, 0.4362, 0.1558], ["O", 0.35, 0.816, 0.0494], ["Sc", 0.1386, 0.4627, 0.1672], ["O", 0.4867, 0.2221, 0.683], ["O", 0.3607, 0.6526, 0.5435], ["Sc", 0.6574, 0.0156, 0.5342], ["Sc", 0.3721, 0.7332, 0.2153], ["O", 0.7314, 0.2379, 0.7806], ["O", 0.601, 0.5277, 0.5835], ["O", 0.176, 0.1361, 0.0515], ["O", 0.0036, 0.1899, 0.5485], ["O", 0.9288, 0.1879, 0.3131]]}, "run_times": ["r²SCAN and HSE06 on the channel's crystal in our DFT code (8 atoms): 44 s on 16 vCPUs (Intel Xeon).", "melt and quench of the insulator on the channel with PET-MAD, 10 runs (234 atoms): 548 to 1,696 s each on 16 vCPUs (AMD EPYC, Intel Xeon).", "r²SCAN relaxation of the stack in our DFT code, 10 runs (234 atoms): 271 to 875 s each on 16 vCPUs (AMD EPYC, Intel Xeon).", "melt, quench and vibrations of the glass with PET-MAD, on its energy's gradient, 6 runs (105 atoms): 2,249 to 2,988 s each on 4 vCPUs (Intel Xeon).", "r²SCAN relaxation of the glass in our DFT code, 6 runs (105 atoms): 82 to 464 s each on 16 vCPUs (AMD EPYC, Intel Xeon).", "levels of the glass in our DFT code, once with HSE06 and twice with dielectric-dependent PBE0, 6 runs (105 atoms): 220 to 344 s each on 16 vCPUs (AMD EPYC)."]}